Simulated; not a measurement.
{"formula": "Cu3PSe4", "space_group": "I-42m", "property": "point defect", "of": {"defect": "Tm on Cu's site", "site": ["Cu", "2a", 0, 0, 0]}, "method": {"name": "HSE06 supercell at one k-point, with the atoms held where r²SCAN left them after a search in PBEsol, and corrected for its size, with the 4f electrons of Tm held in the core, as many as Tm³⁺ has", "program": "VASP 6.6.1, with our DFT code for the band gap and the permittivities, our DFT code for the step to the valence-band top, and pydefect 0.10.1 for the correction", "known_error": "This sort of defect wasn't checked systematically, but donors' levels deeper than 0.1 eV were 0.3 eV from measured ones on average, and anion vacancies' 0.5 eV; any level at which the 4f shell of Tm gains or loses an electron is missing, and so is any charge that needs one. Any check of this hybrid's levels against measurement, here or in the notes, used r²SCAN's step from the supercell's highest filled level to the valence-band top. None was repeated with the hybrid's own step, which is used here. That step is calculated in our DFT code, and is taken to be the same in VASP."}, "notes": ["Only the nearest neighbours are listed, so longer bonds may be left out.", "The remaining notes are on the crystal's structure and ground state.", "r²SCAN puts Cu's and Ag's filled d levels too high, so such a compound's gap is typically 0.6 to 1.1 eV too narrow, and can close."], "caution": "Some of these results are doubtful; see the notes after them.", "structure": {"cell": {"a": 5.497, "c": 10.826}, "sites": [["Cu", "2a", 0, 0, 0], ["Cu", "4d", 0, 0.5, 0.25], ["P", "2b", 0, 0, 0.5], ["Se", "8i", 0.239, 0.239, 0.3767]], "relaxed_in": "r²SCAN", "starting_structure": "a calculated one from the Open Quantum Materials Database"}, "values": {"host_band_gap_eV": 0.95, "stable_charges": [2, 0], "further_charges_may_be_stable": true, "transition_levels": [{"charges": "+2/0", "above_valence_band_eV": 0.48, "below_conduction_band_eV": 0.47}]}, "ground_state": {"method": "r²SCAN", "program": "our DFT code", "energy_above_hull_meV_per_atom": 0, "magnetic_order": "none"}, "notes_on_the_results": {"notes": ["Charges from +2 to 0 were calculated, in a supercell of 48 atoms whose images lie 10.2 Å apart. There, at one mean-value k-point, away from Γ, VASP relaxed eleven defect structures with PBEsol, and then, with r²SCAN, the best at each charge that the defect held. A relaxation stops, often at its first step in the second functional, once it is predicted to gain under 4 meV more in the first or 8 meV in the second, and that gain is counted. One that runs out of steps may have up to 50 meV left. The size correction (after Kumagai and Oba) uses a static permittivity of 14.1 to 14.2 by axis, from our DFT code's perturbation theory with r²SCAN. That functional gives this crystal a direct gap of only 0.28 eV, so the permittivity is a rough one, from a coarse k-mesh that avoids the points of high symmetry. Of two sites it is on the one that is lowest at a charge of +2, by 0.30 eV in PBEsol. Its other charges were started only there, and on another site its levels may differ.", "VASP then ran HSE06 on three of the defect's structures and on the perfect cell, with the atoms held. Those are the states that were stable in r²SCAN or might become so, and the hybrid hasn't tested any other charge. The valence-band top is the perfect cell's highest level, moved by HSE06's own step from its k-point to the true top, and the gap of 1.0 eV is HSE06's by our DFT code. The step from the perfect cell's highest filled level to the valence-band top is 0.19 eV, by two HSE06 runs in our DFT code on r²SCAN's structures: the perfect supercell at its one k-point, and the crystal's own cell on a k-mesh. Having only one k-point shifts that level, usually downwards through the exact exchange, and counting the step from it cancels that error.", "As the Fermi level rises through the gap, the defect's charge goes from +2 to 0. (+2/0) lies 0.48 eV above the valence-band top and 0.47 eV below the conduction-band bottom. It takes more than one electron at once (negative U), and there the charge +1 lies 0.12 eV higher. No negative state was found to be stable in the gap.", "At a charge of +2, it has 4 Se at 2.69 to 2.86 Å and 2 Cu at 3.24 to 3.26 Å, where Cu had 4 Se at 2.43 Å, and lies 0.7 Å off the site. At a charge of 0, it has 4 Se at 2.65 to 2.71 Å, where Cu had 4 Se at 2.43 Å, and lies 1.1 Å off the site.", "The 4f electrons of Tm are held in the core, so any band edge, level or trapping that they would bring is left out. No run was made at a negative charge, since the search stops where PBEsol shows no level of the defect's own for more electrons, so such a state isn't ruled out. Not every starting structure settled in the search for a distortion that traps an electron at a charge of +2, so a lower state at a charge of +1 may have been missed.", "Another form of this crystal is 4 meV per atom lower, so this one may be unstable to a distortion that this supercell can't hold."]}, "run_times": {"this_property": ["Our DFT code, r²SCAN single point (8 atoms, 75 k-points): 7 s on 4 vCPUs (AMD EPYC).", "Our DFT code, HSE06 single point with band energies (8 atoms, 5×5×5 k-mesh, bands at 3 k-points): 78 s on 16 vCPUs (AMD EPYC).", "Our DFT code, HSE06 single point (8 atoms, 5×5×5 k-mesh): 36 s on 16 vCPUs (AMD EPYC).", "Our DFT code, r²SCAN single point with band energies (8 atoms, 147 k-points, bands at 4 k-points): 11 s on 4 vCPUs (AMD EPYC).", "Our DFT code, r²SCAN DFPT permittivity and Born charges with their ground state (8 atoms, 75 k-points): 13 min on 4 vCPUs (AMD EPYC).", "Our DFT code, r²SCAN DFPT Γ-point phonons with their ground state (8 atoms, 75 k-points): 15 min on 16 vCPUs (AMD EPYC).", "pydefect, finite-size charge corrections, 11 runs: 2 to 3 s each on 4 vCPUs, summing to 23 s.", "Our DFT code, HSE06 single point of the perfect supercell for the step to the valence-band top (48 atoms, 1 k-point): 25 s on 16 vCPUs (Intel Xeon).", "Our DFT code, HSE06 single point with band edges for the step to the valence-band top (8 atoms, 125 k-points): 32 s on 16 vCPUs (Intel Xeon).", "Its runs, timed or not, include those on the perfect crystal, and the semilocal search for the defect's structures."]}}